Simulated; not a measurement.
{"formula": "Na2Au3Si2", "space_group": "C2/m", "property": "electric field gradients and quadrupole couplings", "method": {"name": "r²SCAN", "program": "dft", "known_error": "These runs use's own PAW data, which differ from the ground state's."}, "notes": ["The gradients are for atoms at rest. Vzz is the tensor's principal value of largest size. A coupling is the size of eQVzz/h, for the isotope's tabulated quadrupole moment Q (Stone, IAEA, INDC(NDS)-0833, 2021). A site's number counts its element's sites in the structure's order.", "Spin–orbit coupling is left out, which can move the gradients at and beside Au. In our tests it moved some heavy elements' by next to nothing, and Bi's in Bi₂Se₃ by over half."], "caution": "Some of these results are doubtful; see the notes after them.", "values": {"sites": {"Na": {"Vzz_1e21_V_per_m2": -0.29, "asymmetry": 0.5, "isotope": "23Na", "quadrupole_coupling_size_MHz": 0.742, "highest_NQR_line_MHz": 0.386}, "Au1": {"Vzz_1e21_V_per_m2": -46.4, "asymmetry": 0.33, "Vzz_axis": "towards a neighbouring Si", "isotope": "197Au", "quadrupole_coupling_size_MHz": 613, "highest_NQR_line_MHz": 312}, "Au2": {"Vzz_1e21_V_per_m2": -30.0, "asymmetry": 0.86, "Vzz_axis": "along b", "isotope": "197Au", "quadrupole_coupling_size_MHz": 397, "highest_NQR_line_MHz": 222}, "Si": {"Vzz_1e21_V_per_m2": 1.06, "asymmetry": 0.21}}}, "structure": {"cell": {"a": 10.827, "b": 4.367, "c": 6.286, "beta": 114.13}, "sites": [["Na", "4i", 0.371, 0, 0.67], ["Au", "2a", 0, 0, 0], ["Au", "4i", 0.3062, 0, 0.1625], ["Si", "4i", 0.0882, 0, 0.6961]], "relaxed_in": "r²SCAN", "starting_structure": "a guess, made by putting other elements into another crystal's structure, and relaxing or resizing it with learned potentials"}, "ground_state": {"method": "r²SCAN", "program": "dft", "energy_above_hull_meV_per_atom": 2, "magnetic_order": "none"}, "notes_on_the_results": {"notes": ["By Löwdin's projections in the DFT code, Au1's d orbitals hold 9.74 electrons, and dxy + dx²−y² − (dxz + dyz)/2 − dz² is +0.17, with z along the axis of Vzz; Au2's d orbitals hold 9.67 electrons, and dxy + dx²−y² − (dxz + dyz)/2 − dz² is +0.11, with z along the axis of Vzz. These counts move charge from anions to cations, so they compare only between sites with like neighbours, and to about 0.03 electron. A positive imbalance makes Vzz more positive, but uneven p orbitals, which aren't counted, often outweigh it.", "The gradient at Au1 and Au2 is less sure than the known error says. Those of linear gold(I) were 11 to 38% too small, and those of square-planar gold(III) up to 1.9 mm/s off, most of all where the measured one is near zero.", "At Na and Si, a coarser mesh of k-points may change the gradient by up to a quarter, or by 0.04 × 10²¹ V/m² where it is small.", "Where the asymmetry is near 1, Vzz's sign and axis say little."]}, "run_times": {"this_property": ["r²SCAN single point with electric field gradients (7 atoms, 3,159 k-points): 64 s on 16 vCPUs (Intel Xeon).", "r²SCAN single point with electric field gradients on a coarser k-mesh as a check (7 atoms, 1,470 k-points): 29 s on 4 vCPUs (Intel Xeon).", "r²SCAN single point (7 atoms, 672 k-points): 10 s on 16 vCPUs (Intel Xeon).", "Together these used 22 vCPU-minutes."]}}